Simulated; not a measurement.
{"formula": "LaPd6B", "space_group": "R-3m", "property": "orbital make-up of the electronic states", "method": {"name": "r²SCAN, with Löwdin's projections of the states", "program": "our DFT code", "known_error": "In our tests on 61 crystals, our DFT code and VASP agreed within 0.05 eV on a centre and 1 point on a share nine times in ten, but another choice of orbitals often changes a share by 10 to 60% of itself, and typically moves a centre by 0.1 eV, or by 0.3 for an early metal's d and 0.7 for a metal's p."}, "notes": ["Our DFT code projects the states on free atoms' orbitals, made orthogonal by Löwdin's method, and our own script averages over energy, so counts and shares are approximate.", "A shell's centre is the mean energy of the middle 80% of its filled states, over all its element's atoms, and its marks are the means around their 10% and 90% points. Its count includes its share of the bonds, so a formally empty shell has one too.", "Energies are from the Fermi level, and states are counted down to −12 eV, or −17 for La 5d and B 2p. A shell may have gaps between its marks, so its centre is a mean and needn't be a level. Weight in a distant band can pull a mark far out, and the centre too.", "Densities of states are of both spins, and are converged to about 5%, except beside narrow peaks and in dips. Those at the Fermi level are averaged over about 0.1 eV, so beside a steep edge they take in its tail.", "The rest of the states lies in shells that aren't named, such as most elements' outer s, or in no orbital, as between the atoms. Most metals' empty p shells aren't projected on, so their neighbours' counts and shares take in part of that weight.", "The d shell of La is wide enough to take in part of the neighbours' states, so its weight in the filled states and at the Fermi level can be too high.", "The f shell of La is empty in the free atom, so its count is mixed in from other states, and its weight in the filled states and at the Fermi level depends much on the projection."], "values": {"filled_shells": {"La 5d": {"electrons_per_atom": 1.9, "centre_eV": -2.55, "lower_mark_eV": -4.2, "upper_mark_eV": -0.5}, "La 4f": {"electrons_per_atom": 0.2, "centre_eV": -2.17, "lower_mark_eV": -3.7, "upper_mark_eV": -0.7}, "Pd 4d": {"electrons_per_atom": 9.3, "centre_eV": -2.66, "lower_mark_eV": -4.6, "upper_mark_eV": -1.0}, "B 2p": {"electrons_per_atom": 2.3, "centre_eV": -4.75, "lower_mark_eV": -5.7, "upper_mark_eV": -1.2}}, "states_at_the_fermi_level_per_eV_per_atom": 0.34, "mean_states_per_eV_per_atom_in_ranges_from_the_fermi_level": {"−1.5 to 0 eV": 1.05, "−0.3 to 0 eV": 0.54, "0 to 0.3 eV": 0.26, "0 to 1.5 eV": 0.31}, "shares_at_the_fermi_level_percent": {"Pd 4d": 39, "La 5d": 16, "B 2p": 11, "La 4f": 1, "the rest": 33}, "states_at_the_fermi_level_per_eV_per_atom_of_its_element": {"La 5d": 0.43, "La 4f": 0.03, "Pd 4d": 0.18, "B 2p": 0.28}}, "structure": {"cell": {"a": 5.647, "c": 14.996}, "sites": [["La", "3a", 0, 0, 0], ["Pd", "18h", 0.1605, 0.8395, 0.2449], ["B", "3b", 0, 0, 0.5]], "relaxed_in": "r²SCAN", "starting_structure": "a calculated one from the Alexandria database"}, "ground_state": {"method": "r²SCAN", "program": "our DFT code", "energy_above_hull_meV_per_atom": 76, "magnetic_order": "none"}, "notes_on_the_results": {"notes": ["Within 1.5 eV of the Fermi level the density of states, per eV and atom and averaged over about 0.1 eV, is highest (1.71) at −1.20 eV. Within 1.5 eV of the Fermi level it is lowest (0.20) at +0.80 eV."]}, "run_times": {"this_property": ["Our DFT code, r²SCAN single point with density of states (8 atoms, 8×8×8 k-mesh, 14×14×14 k-mesh for the density of states): 18 s on 16 vCPUs (AMD EPYC)."]}}